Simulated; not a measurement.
{"formula": "C14H4O6", "space_group": "P2_1/c", "property": "Bader charges", "method": {"name": "r²SCAN+rVV10, with Bader's analysis of the density", "program": "our DFT code", "known_error": "In our tests on over 100 crystals, our DFT code's and VASP's mean charges of an element differed by 0.01 e in the median, and by about 0.3 e at most, in perchlorates, where our DFT code's match a calculation with all the electrons."}, "notes": ["Sites are numbered by element in the order of the structure's list, and are given only where an element's atoms differ by 0.05 e or more.", "A Bader charge is not an oxidation state: in a salt it's usually smaller, and in an alloy it also counts how the atoms share the space.", "Our own script averages the atoms' charges, and gives any maximum of the density on a bond between two like atoms of a non-metal or metalloid to those atoms."], "caution": "The crystal's structure or ground state is in some doubt; see the notes after the results.", "values": {"mean_charges_e": {"C": 0.46, "H": 0.15, "O": -1.17}, "charges_of_unlike_sites_e": {"C1": 0.0, "C2": 1.59, "C3": 0.0, "C4": 0.0, "C5": 1.59, "C6": 0.03, "C7": 0.02}, "mean_basin_volumes_Å3": {"C": 8.6, "H": 5.5, "O": 16.0}}, "structure": {"cell": {"a": 7.824, "b": 5.224, "c": 12.257, "beta": 107.52}, "sites": [["C", "4e", 0.0078, 0.103, 0.4643], ["C", "4e", 0.1328, 0.5807, 0.6868], ["C", "4e", 0.1486, 0.7035, 0.1142], ["C", "4e", 0.1793, 0.2024, 0.4739], ["C", "4e", 0.1963, 0.0877, 0.8983], ["C", "4e", 0.3153, 0.6009, 0.1231], ["C", "4e", 0.3306, 0.1037, 0.553], ["H", "4e", 0.4337, 0.6793, 0.1844], ["H", "4e", 0.4602, 0.1877, 0.5609], ["O", "4e", 0.0377, -0.0108, 0.8251], ["O", "4e", 0.2551, 0.0268, 0.2547], ["O", "4e", 0.3329, -0.0102, 0.895]], "relaxed_in": "r²SCAN+rVV10", "starting_structure": "a measured one from the Crystallography Open Database"}, "ground_state": {"method": "r²SCAN+rVV10", "program": "our DFT code", "energy_above_hull_meV_per_atom": 211, "magnetic_order": "none"}, "notes_on_the_results": {"notes": ["The remaining notes are on the crystal's structure and ground state.", "Its volume ends 5% smaller than in the measured structure from which it began. The calculation leaves out thermal and zero-point expansion.", "In our tests on crystals of molecules, so narrow a gap in r²SCAN+rVV10 was typically 25 to 40% narrower than HSE06's, which may itself be too narrow."]}, "run_times": {"this_property": ["Our DFT code, r²SCAN+rVV10 single point with Bader charges (48 atoms, 105 k-points): 30 s on 16 vCPUs (AMD EPYC)."]}}